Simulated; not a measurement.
{"series": "Exchange of OEt in Ge(OEt)4 with a co-reactant, in the gas", "what_changes": "the co-reactant", "about": "These values are gathered from the members' own records, and the series may have further members that aren't given here. A pair of members is compared in the methods that have both. The methods disagree on it if two put it in opposite orders, each by more than any stated margin, and it's otherwise too close to tell if one is within that margin. Signs are counted likewise. A percentage is null where the mean size is within the margin. Agreement between methods doesn't show that they're right.", "quantities": [{"quantity": "the reaction's enthalpy at 298 K, in kJ/mol", "methods_and_checks": ["Single points, in Gaussian bases, on PBE0-D3(BJ) structures, with shared vibrational and spin–orbit terms. CCSD(T) is in a triple-zeta basis, with MP2's correction to quadruple zeta. A member may never have been made. The check that follows covers only the members that are marked as within it. On 30 measured exchange enthalpies (nearly all the mean, per ligand, of replacing all of a centre's halides, methyls or hydrides with HF or water), ωB97M-V is off by a mean of 5 kJ/mol (11%), and passes the marks that were set beforehand."], "members": [{"member": "HF, which leaves F on the centre and gives H–OEt", "ωB97M-V": -20.6, "PBE0-D3(BJ)": -20.4, "r²SCAN-D4": -24.9, "ωB97M(2)": -19.4, "CCSD(T)": -13.9}, {"member": "NH3, which leaves NH2 on the centre and gives H–OEt", "ωB97M-V": 27.2, "PBE0-D3(BJ)": 23.7, "r²SCAN-D4": 30.1, "ωB97M(2)": 29.1, "CCSD(T)": 28.8}, {"member": "H2O, which leaves OH on the centre and gives H–OEt", "ωB97M-V": 6.2, "PBE0-D3(BJ)": 4.4, "r²SCAN-D4": 4.4, "ωB97M(2)": 5.8, "CCSD(T)": 7.7}, {"member": "H2S, which leaves SH on the centre and gives H–OEt", "ωB97M-V": -0.5, "PBE0-D3(BJ)": -10.6, "r²SCAN-D4": -3.6, "ωB97M(2)": -1.1, "CCSD(T)": 1.6}], "agreement": {"margin": 4.0, "all methods": {"on_each_member's_sign": {"agree": 3, "disagree": 0, "too_close_to_tell": 1}, "on_each_pair's_order": {"agree": 6, "disagree": 0}}, "PBE0-D3(BJ) against ωB97M-V": {"on_each_member's_sign": {"agree": 3, "disagree": 0, "too_close_to_tell": 1}, "on_each_pair's_order": {"agree": 6, "disagree": 0}, "mean_difference": -3.8, "mean_absolute_difference_as_percent_of_the_mean_size": 28.6, "mean_absolute_difference_in_changes_between_members_as_percent_of_their_mean_size": 21.7}, "r²SCAN-D4 against ωB97M-V": {"on_each_member's_sign": {"agree": 3, "disagree": 0, "too_close_to_tell": 1}, "on_each_pair's_order": {"agree": 6, "disagree": 0}, "mean_difference": -1.57, "mean_absolute_difference_as_percent_of_the_mean_size": 22.2, "mean_absolute_difference_in_changes_between_members_as_percent_of_their_mean_size": 15.3}, "ωB97M(2) against ωB97M-V": {"on_each_member's_sign": {"agree": 3, "disagree": 0, "too_close_to_tell": 1}, "on_each_pair's_order": {"agree": 6, "disagree": 0}, "mean_difference": 0.525, "mean_absolute_difference_as_percent_of_the_mean_size": 7.5, "mean_absolute_difference_in_changes_between_members_as_percent_of_their_mean_size": 6.1}, "CCSD(T) against ωB97M-V": {"on_each_member's_sign": {"agree": 3, "disagree": 0, "too_close_to_tell": 1}, "on_each_pair's_order": {"agree": 6, "disagree": 0}, "mean_difference": 2.98, "mean_absolute_difference_as_percent_of_the_mean_size": 21.8, "mean_absolute_difference_in_changes_between_members_as_percent_of_their_mean_size": 10.7}}}, {"quantity": "the saddle point's enthalpy over the separate reactants at 298 K, in kJ/mol", "methods_and_checks": ["Single points, in Gaussian bases, on PBE0-D3(BJ) structures, with shared vibrational and spin–orbit terms. CCSD(T) is in a triple-zeta basis, with MP2's correction to quadruple zeta. A member may never have been made. The check that follows covers only the members that are marked as within it. A check on 9 measured activation energies (of β-hydride elimination from alkyls of B, Al and Ga, and of the decay of SiH4, Si2H6 and GeH4) missed its marks, as only 5 gave a saddle in PBE0. With ωB97M-V added for such saddles, 9 of the same cases give one, and ωB97M-V is off by a mean of 10 kJ/mol (6.3%), and most on Si2H6, whose saddle lies under its products. Its changes between like molecules are 83% off, and too few are clear for a verdict. Any complex of the two reactants isn't calculated here. Where a Lewis acid meets a base such as NH3 or H2O, the barrier from their complex can be higher by 100 kJ/mol or more."], "members": [{"member": "HF, which leaves F on the centre and gives H–OEt", "ωB97M-V": 20.5, "PBE0-D3(BJ)": 21.1, "r²SCAN-D4": 7.5, "ωB97M(2)": 25.4, "CCSD(T)": 31.9}, {"member": "NH3, which leaves NH2 on the centre and gives H–OEt", "ωB97M-V": 72.5, "PBE0-D3(BJ)": 62.9, "r²SCAN-D4": 58.5, "ωB97M(2)": 75.7, "CCSD(T)": 77.5}, {"member": "H2O, which leaves OH on the centre and gives H–OEt", "ωB97M-V": 51.0, "PBE0-D3(BJ)": 47.1, "r²SCAN-D4": 36.7, "ωB97M(2)": 54.3, "CCSD(T)": 57.4}, {"member": "H2S, which leaves SH on the centre and gives H–OEt", "ωB97M-V": 73.8, "PBE0-D3(BJ)": 58.2, "r²SCAN-D4": 53.3, "ωB97M(2)": 76.2, "CCSD(T)": 79.4}], "agreement": {"margin": 4.0, "all methods": {"on_each_member's_sign": {"agree": 4, "disagree": 0}, "on_each_pair's_order": {"agree": 5, "disagree": 0, "too_close_to_tell": 1}}, "PBE0-D3(BJ) against ωB97M-V": {"on_each_member's_sign": {"agree": 4, "disagree": 0}, "on_each_pair's_order": {"agree": 5, "disagree": 0, "too_close_to_tell": 1}, "mean_difference": -7.12, "mean_absolute_difference_as_percent_of_the_mean_size": 13.6, "mean_absolute_difference_in_changes_between_members_as_percent_of_their_mean_size": 29.9}, "r²SCAN-D4 against ωB97M-V": {"on_each_member's_sign": {"agree": 4, "disagree": 0}, "on_each_pair's_order": {"agree": 5, "disagree": 0, "too_close_to_tell": 1}, "mean_difference": -15.4, "mean_absolute_difference_as_percent_of_the_mean_size": 28.4, "mean_absolute_difference_in_changes_between_members_as_percent_of_their_mean_size": 12.6}, "ωB97M(2) against ωB97M-V": {"on_each_member's_sign": {"agree": 4, "disagree": 0}, "on_each_pair's_order": {"agree": 5, "disagree": 0, "too_close_to_tell": 1}, "mean_difference": 3.45, "mean_absolute_difference_as_percent_of_the_mean_size": 6.3, "mean_absolute_difference_in_changes_between_members_as_percent_of_their_mean_size": 4.2}, "CCSD(T) against ωB97M-V": {"on_each_member's_sign": {"agree": 4, "disagree": 0}, "on_each_pair's_order": {"agree": 5, "disagree": 0, "too_close_to_tell": 1}, "mean_difference": 7.1, "mean_absolute_difference_as_percent_of_the_mean_size": 13.0, "mean_absolute_difference_in_changes_between_members_as_percent_of_their_mean_size": 11.0}}}]}